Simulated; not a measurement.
{"formula": "Ca2RhBi2", "space_group": "C2/m", "property": "optical response and colour of a metal", "method": {"name": "r²SCAN+rVV10", "program": "dft", "known_error": "In our tests on 21 metals, its reflectance near 633 nm missed the measured one by 4 percentage points in the median, but by 19 to 28 in copper, TiN and AuAl₂, and in an earlier test by 38 in VN."}, "notes": ["The spectrum is that of independent particles, without local fields or spin–orbit coupling. The free electrons' damping isn't calculated, but taken as 0.1 eV. The transitions between bands are smeared by 0.1 eV, and their lifetimes, which would smooth peaks and dips, are left out.", "A reflectance is a flat surface's at normal incidence, and the colour is that of its mirror reflection in daylight. They and ε are means over polarisations. The film is free-standing and has that mean ε, and the sunlight is AM1.5G. The sphere is far smaller than the wavelength, and a value for a range is a mean over photon energy. The dip is the lowest clear local minimum from 390 to 750 nm, and its place is only rough.", "The lowest plasmon is taken as the first energy at which ε₁ rises through zero with an ε₂ under 2, or under 5 if that zero is sharp. The strongest peak of energy loss can lie far higher. Over 8 eV ε₁ often grazes zero, so the plasmon can be many eV wide, and another zero could have counted. Its energy hasn't been tested against measurement."], "values": {"unscreened_plasma_energy_of_free_electrons_eV": 2.88, "least_unscreened_plasma_energy_over_polarisations_eV": 2.46, "polarisation_of_plasmon_and_onset": "in the direction in which the crystal conducts best", "lowest_plasmon_eV": 12.63, "interband_onset_eV": null, "reflectance_percent": {"450 nm": 39, "550 nm": 40, "633 nm": 39, "650 nm": 39}, "permittivity_at_633_nm": {"ε1": 4.3, "ε2": 11}, "dip_in_reflectance": {"wavelength_nm": 390, "reflectance_percent": 35}, "interband_ε2": {"0.5 eV": 36, "0.75 eV": 32, "1 eV": 18, "1.25 eV": 13, "1.5 eV": 13, "2 eV": 12, "3 eV": 9.2, "5 eV": 6.6}, "colour_CIELAB": {"L*": 69, "a*": -1, "b*": 2, "C*": 2}, "sunlight_absorbed_by_an_opaque_piece_percent": 54, "daylight_through_a_10_nm_film_percent": 38, "width_of_hyperbolic_range_eV": 0.0, "absorption_of_a_small_sphere_in_water_um2_per_um3": {"400 to 700 nm": 17, "700 to 1350 nm": 9.4}, "mean_interband_ε2_from_800_to_2500_nm": 21}, "structure": {"cell": {"a": 11.235, "b": 4.655, "c": 11.372, "beta": 116.59}, "sites": [["Ca", "4i", 0.0033, 0, 0.3368], ["Ca", "4i", 0.1813, 0, 0.1221], ["Rh", "4i", 0.2807, 0, 0.6599], ["Bi", "4i", 0.3398, 0, 0.4435], ["Bi", "4i", 0.4754, 0, 0.1273]], "relaxed_in": "r²SCAN+rVV10", "starting_structure": "a calculated one from the Alexandria database"}, "ground_state": {"method": "r²SCAN+rVV10", "program": "dft", "energy_above_hull_meV_per_atom": 71, "magnetic_order": "none"}, "notes_on_the_results": {"notes": ["The free electrons' plasma energy is 2.88 eV (3.4 along b, 2.7 at 3° from c and 2.5 nearly perpendicular to the bc plane). The plasmon is given for light polarised in the direction in which the crystal conducts best. That polarisation's ε₁ first rises through zero at 1.31 eV, but with an ε₂ of 11 that is too damped to count as a plasmon. The lowest zero that is sharp, or has little loss, is the plasmon at 12.63 eV.", "For light polarised in the direction in which the crystal conducts best, the ε₂ of the transitions between bands is already over 1 at 0.3 eV, the lowest energy that is looked at, so no onset is given. A clear window, in which it stays under 1 just above the plasmon, is looked for only where the plasmon lies under 5 eV.", "At 633 nm, by axis, ε is 3.3 + 7.9i along b, 3.9 + 13i at 30° from a and 5.6 + 14i at 57° from c. Depending on the polarisation, the reflectance runs from 33 to 44%, a contrast of 11 points.", "The absorption of a small sphere of it in water has no strong, clear peak between 0.5 and 5 eV, but rises to 62 μm² per μm³ by 5 eV. The sphere's plasmon needs ε₁ near −3.5 and a small ε₂.", "From 3.49 eV to 5.45 eV, ε₁ is negative for one polarisation and positive for another, and that is the widest of several such stretches. But to count as hyperbolic it has to be larger in size than ε₂ in both, and no such range is 0.05 eV wide. Within that stretch it comes nearest at 4.16 eV, where ε is −1.7 + 8.6i at 30° from c and 2.5 + 9.1i along b."]}, "run_times": {"this_property": ["r²SCAN+rVV10 single point with independent-particle optics (10 atoms, 240 k-points, 120-point k-mesh for the optics, 172 bands, k·p interpolation between the k-points): 62 s on 16 vCPUs (AMD EPYC)."]}}